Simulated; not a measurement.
{"formula": "MgTiCu2", "space_group": "P4/mmm", "property": "plasma frequency and Fermi velocity", "method": {"name": "r²SCAN", "program": "The DFT code and BoltzTraP2 26.3.1", "known_error": "In our tests on 28 metals, its plasma frequencies missed the measured ones by 13% in the median and were mostly too high, most of all in the magnets Fe and FeSn, at 1.7 and 2.6 times the measured."}, "notes": ["BoltzTraP2 interpolated the bands from 1452 irreducible k-points. The sums over the Fermi surface are at 300 K, without spin–orbit coupling. The plasma frequency is Drude's, unscreened. All electrons are taken to have one mean free path λ, which isn't calculated. Correlations that make electrons heavier are left out.", "These are the figures of the magnetic order that is given, and can change much with that order.", "The remaining notes are on the crystal's structure and ground state.", "r²SCAN can give a metal moments that are too large, or that the real one lacks, and can choose the wrong order."], "caution": "The crystal's structure or ground state is in some doubt; see the notes after the results.", "structure": {"cell": {"a": 3.07, "c": 6.305}, "sites": [["Mg", "1a", 0, 0, 0], ["Ti", "1b", 0, 0, 0.5], ["Cu", "2h", 0.5, 0.5, 0.2712]], "relaxed_in": "r²SCAN", "starting_structure": "a calculated one from the Alexandria database"}, "values": {"plasma_frequency_eV": 4.08, "rms_fermi_velocity_1e5_m_per_s": 4.24, "resistivity_times_mean_free_path_1e-16_ohm_m2": 13.9, "lowest_plasma_frequency_eV": 3.92, "highest_plasma_frequency_eV": 4.15, "resistivity_times_mean_free_path_along_best_axis_1e-16_ohm_m2": 12.7, "resistivity_times_mean_free_path_along_worst_axis_1e-16_ohm_m2": 17.0}, "ground_state": {"method": "r²SCAN", "program": "dft", "energy_above_hull_meV_per_atom": 48, "magnetic_order": "antiferromagnetic", "kind_of_order_is_decided_in_this_method": false}, "notes_on_the_results": {"notes": ["The plasma frequency is 4.15 eV in the ab plane and 3.92 along c, with a root mean square of 4.08. On their own k-mesh, these sums have 0.53 states per eV and atom at the Fermi level.", "The resistivity times λ is 12.7 × 10⁻¹⁶ Ω m² in the ab plane and 17.0 along c, with a harmonic mean of 13.9.", "The remaining notes are on the crystal's structure and ground state.", "The magnetic order is undecided, since the lowest states are too close to rank with confidence."]}, "run_times": {"this_property": ["r²SCAN single point with band energies, 14 runs (16 atoms, 900 k-points, spin-polarised): from 25 s (bands at 55 k-points) to 3.0 min (bands at 320 k-points) on 16 vCPUs, summing to 21 min.", "BoltzTraP2, band interpolation and Boltzmann transport, 5 runs (16 atoms, 24 bands): from 8 s (55 irreducible k-points) to 24 s (1,452 irreducible k-points) on 4 vCPUs (Intel Xeon), summing to 64 s.", "Together these used 5.8 vCPU-hours."]}}